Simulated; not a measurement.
{"material": "amorphous Mg₀.₈P₀.₂O₁.₃ on InAs", "family": "amorphous insulators on silicon, germanium and other cubic channels", "design": {"channel": "InAs", "host": "Mg", "guest": "P", "share": 0.2, "nitrogen": 0}, "what": "one cell of amorphous Mg₀.₈P₀.₂O₁.₃", "formula": "Mg40O65P10", "method": "Quenched from the melt with the learned potential PET-MAD, which also gave the vibrations, and relaxed with its cell in r²SCAN (our DFT code). The gap with vibrations is from one snapshot, so its difference from the gap at rest is noisy. A gap is at Γ. It passes over one filled level for every 20 anions, and up to as many empty ones that are spread over fewer than ten atoms. The optical permittivity is from r²SCAN in VASP.", "check_against_measurements": {"summary": "This method failed its check, against internal photoemission from one group on 12 channels and photoemission from seven groups on silicon. Between channels, a change in the insulator's conduction edge over the channel's valence edge was 0.68 eV off (root mean square), where 0.5 was allowed and predicting no change gives 0.70. A change of insulator was 0.69 eV off for electrons, against 0.64, and 0.87 for holes, against 0.92. Without silica, both were about twice as far off as predicting no change. Against internal photoemission, the conduction edges of insulators other than silica lay 0.5 eV too low on silicon, on average, and 0.5 eV too high on germanium. Barriers for holes were 0.7 eV too high on average, and Al₂O₃'s and HfO₂'s on silicon 0.9 to 2.3 eV too high. Nine of the alloy channels weren't compared, SiGe among them. The channel's gap, which the barrier for electrons subtracts, is unchecked, as are the density, the permittivity and the bonds.", "properties": {}}, "caveats": ["By our own rule, a cell is partly crystallised if its cations' strongest Bragg peak is over half a perfect crystal's. Glassy ones have 0.15 to 0.4 of it, and some lie between.", "The hybrid's gaps of these glasses can miss those of real films by about 2 eV either way. Silica's is 9.9 eV against a measured 8.9 (Afanas'ev and Stesmans, 2000)."], "quench_ps": 14.4, "partly_crystallised": false, "density_g_cm3": 2.72, "optical_permittivity_zz": 2.519, "gap_ev": {"r2scan": 4.052, "hse06": 5.106, "dielectric_dependent_pbe0": 7.27, "dielectric_dependent_pbe0_with_vibrations": 6.961}, "cations": {"Mg": {"anions_around": 4.65, "median_bond_angstrom": 2.025}, "P": {"anions_around": 4.0, "median_bond_angstrom": 1.545}}, "largest_force_left_ev_angstrom": 0.053, "structure_from_learned_potential": {"lattice_angstrom": [[11.178, 0.0, 0.0], [0.0, 11.178, 0.0], [0.0, 0.0, 11.178]], "sites_fractional": [["Mg", 0.1576, 0.3428, 0.8488], ["O", 0.4369, 0.0731, 0.9456], ["O", 0.7002, 0.3839, 0.2483], ["O", 0.38, 0.2376, 0.6498], ["O", 0.5111, 0.6028, 0.8475], ["O", 0.4343, 0.9618, 0.7514], ["Mg", 0.5865, 0.5212, 0.1704], ["Mg", 0.0557, 0.0006, 0.473], ["O", 0.906, 0.9104, 0.371], ["Mg", 0.5085, 0.7144, 0.7186], ["O", 0.2385, 0.3509, 0.2816], ["O", 0.9077, 0.4392, 0.3133], ["Mg", 0.3401, 0.6462, 0.5294], ["Mg", 0.9318, 0.6267, 0.7929], ["P", 0.7539, 0.0102, 0.0491], ["O", 0.62, 0.23, 0.8749], ["O", 0.7594, 0.9757, 0.9075], ["Mg", 0.9076, 0.0437, 0.2496], ["P", 0.4559, 0.0828, 0.4144], ["O", 0.9867, 0.7568, 0.2275], ["Mg", 0.9619, 0.2394, 0.0857], ["Mg", 0.6185, 0.4701, 0.8368], ["O", 0.7813, 0.5746, 0.17], ["O", 0.1395, 0.294, 0.6773], ["Mg", 0.9451, 0.2579, 0.3939], ["Mg", 0.473, 0.0627, 0.1307], ["O", 0.2431, 0.5814, 0.2597], ["O", 0.2727, 0.9154, 0.8905], ["O", 0.274, 0.82, 0.1566], ["O", 0.9146, 0.3485, 0.5502], ["O", 0.4482, 0.9902, 0.5175], ["O", 0.3346, 0.3916, 0.8396], ["P", 0.565, 0.5481, 0.4755], ["O", 0.0444, 0.0598, 0.8004], ["Mg", 0.3879, 0.2171, 0.8289], ["Mg", 0.8062, 0.4274, 0.6656], ["O", 0.0793, 0.5031, 0.8127], ["O", 0.6907, 0.5019, 0.5031], ["O", 0.6634, 0.9031, 0.5193], ["Mg", 0.2125, 0.6313, 0.7678], ["Mg", 0.2989, 0.3944, 0.66], ["O", 0.9369, 0.5744, 0.6136], ["Mg", 0.8073, 0.5181, 0.9827], ["O", 0.086, 0.1746, 0.4673], ["O", 0.0108, 0.1827, 0.2362], ["O", 0.4926, 0.0063, 0.3066], ["Mg", 0.5295, 0.8349, 0.4411], ["Mg", 0.2048, 0.9852, 0.1461], ["O", 0.3555, 0.772, 0.4], ["O", 0.3509, 0.4366, 0.1181], ["Mg", 0.9753, 0.1904, 0.6457], ["Mg", 0.3777, 0.2742, 0.1845], ["Mg", 0.5239, 0.2887, 0.5745], ["Mg", 0.8617, 0.5301, 0.4606], ["O", 0.7929, 0.1423, 0.0616], ["Mg", 0.3087, 0.7736, 0.9998], ["O", 0.0584, 0.7573, 0.4306], ["O", 0.5452, 0.1869, 0.4327], ["Mg", 0.2281, 0.1613, 0.5816], ["Mg", 0.0724, 0.6744, 0.579], ["Mg", 0.2834, 0.9328, 0.439], ["O", 0.0348, 0.2404, 0.9324], ["Mg", 0.9884, 0.9161, 0.7201], ["O", 0.4799, 0.6455, 0.1066], ["O", 0.1252, 0.4541, 0.1123], ["O", 0.8641, 0.3844, 0.0957], ["O", 0.0899, 0.0416, 0.0222], ["O", 0.639, 0.1353, 0.6694], ["O", 0.469, 0.4598, 0.5263], ["O", 0.9397, 0.6363, 0.9774], ["O", 0.2273, 0.1647, 0.8786], ["O", 0.8636, 0.8113, 0.7945], ["O", 0.4672, 0.8511, 0.9517], ["O", 0.1528, 0.9603, 0.3197], ["O", 0.6396, 0.3524, 0.695], ["P", 0.1021, 0.1182, 0.91], ["Mg", 0.2482, 0.8766, 0.7109], ["O", 0.8215, 0.2413, 0.7582], ["P", 0.2335, 0.4588, 0.1953], ["Mg", 0.1762, 0.1705, 0.3071], ["Mg", 0.1636, 0.7757, 0.2808], ["O", 0.2052, 0.545, 0.5955], ["O", 0.0955, 0.7702, 0.7204], ["P", 0.9402, 0.7767, 0.3568], ["P", 0.818, 0.4469, 0.2112], ["O", 0.7284, 0.7625, 0.9682], ["O", 0.1962, 0.9791, 0.5824], ["O", 0.3411, 0.7309, 0.6822], ["O", 0.3285, 0.1336, 0.4108], ["O", 0.5368, 0.6688, 0.5421], ["O", 0.2503, 0.6296, 0.9392], ["O", 0.6349, 0.4512, 0.0105], ["O", 0.8433, 0.6929, 0.3937], ["Mg", 0.0943, 0.5649, 0.981], ["Mg", 0.6598, 0.2132, 0.2985], ["O", 0.8018, 0.1367, 0.3612], ["O", 0.8488, 0.9329, 0.1127], ["P", 0.7476, 0.841, 0.8562], ["O", 0.6398, 0.8358, 0.7736], ["Mg", 0.5792, 0.9747, 0.6508], ["O", 0.9264, 0.0206, 0.5939], ["Mg", 0.8743, 0.7453, 0.0916], ["Mg", 0.6569, 0.2795, 0.0417], ["Mg", 0.5626, 0.7091, 0.9759], ["Mg", 0.3838, 0.6935, 0.2397], ["O", 0.6306, 0.987, 0.0934], ["O", 0.541, 0.5741, 0.3423], ["O", 0.3042, 0.1223, 0.1678], ["O", 0.7844, 0.5206, 0.8106], ["Mg", 0.3862, 0.5183, 0.956], ["P", 0.406, 0.9552, 0.8848], ["O", 0.5438, 0.2236, 0.1633], ["Mg", 0.7924, 0.005, 0.4847], ["Mg", 0.054, 0.439, 0.6349], ["P", 0.6866, 0.2306, 0.7548]]}, "structure_after_r2scan": {"lattice_angstrom": [[11.609, 0.104, -0.145], [0.104, 10.683, 0.105], [-0.145, 0.105, 11.433]], "sites_fractional": [["Mg", 0.1423, 0.342, 0.8514], ["O", 0.4458, 0.078, 0.8861], ["O", 0.6999, 0.4029, 0.2586], ["O", 0.3569, 0.2443, 0.6366], ["O", 0.5042, 0.5961, 0.8518], ["O", 0.4455, 0.9077, 0.7365], ["Mg", 0.5979, 0.5453, 0.1817], ["Mg", 0.0643, 0.995, 0.4724], ["O", 0.9144, 0.9309, 0.3568], ["Mg", 0.4858, 0.7161, 0.7227], ["O", 0.2482, 0.3189, 0.254], ["O", 0.9027, 0.4493, 0.3233], ["Mg", 0.3176, 0.6302, 0.5217], ["Mg", 0.9249, 0.6189, 0.7982], ["P", 0.7546, 0.9961, 0.0519], ["O", 0.6357, 0.2625, 0.8827], ["O", 0.7601, 0.9687, 0.9134], ["Mg", 0.8988, 0.0713, 0.2309], ["P", 0.4737, 0.0714, 0.4101], ["O", 0.997, 0.7529, 0.2386], ["Mg", 0.0104, 0.3046, 0.1066], ["Mg", 0.6226, 0.4657, 0.8494], ["O", 0.7847, 0.5956, 0.1792], ["O", 0.1186, 0.2873, 0.6855], ["Mg", 0.9464, 0.2656, 0.3995], ["Mg", 0.5031, 0.0372, 0.1387], ["O", 0.2546, 0.556, 0.2461], ["O", 0.2836, 0.9127, 0.8686], ["O", 0.2602, 0.8064, 0.1538], ["O", 0.9044, 0.3499, 0.5554], ["O", 0.4616, 0.9729, 0.5104], ["O", 0.3085, 0.3957, 0.8278], ["P", 0.5688, 0.5756, 0.4823], ["O", 0.0253, 0.0638, 0.8143], ["Mg", 0.3576, 0.2163, 0.8153], ["Mg", 0.7892, 0.4298, 0.6639], ["O", 0.0716, 0.5082, 0.815], ["O", 0.6878, 0.5162, 0.5107], ["O", 0.6868, 0.9211, 0.5229], ["Mg", 0.2023, 0.6244, 0.77], ["Mg", 0.265, 0.3938, 0.6598], ["O", 0.9258, 0.5843, 0.6199], ["Mg", 0.8021, 0.5315, 0.9873], ["O", 0.0911, 0.1815, 0.4644], ["O", 0.0152, 0.198, 0.2385], ["O", 0.5295, 0.9918, 0.3133], ["Mg", 0.5791, 0.8351, 0.4322], ["Mg", 0.2162, 0.9825, 0.1451], ["O", 0.3154, 0.7545, 0.3943], ["O", 0.3466, 0.4158, 0.0934], ["Mg", 0.9589, 0.188, 0.6631], ["Mg", 0.3885, 0.2473, 0.1695], ["Mg", 0.503, 0.2954, 0.5742], ["Mg", 0.8529, 0.5404, 0.4683], ["O", 0.7787, 0.1338, 0.0738], ["Mg", 0.3131, 0.7779, 0.0023], ["O", 0.0557, 0.7799, 0.4412], ["O", 0.5493, 0.1859, 0.4397], ["Mg", 0.2083, 0.1611, 0.5896], ["Mg", 0.0601, 0.6815, 0.5834], ["Mg", 0.2948, 0.9333, 0.4386], ["O", 0.0313, 0.2428, 0.951], ["Mg", 0.9831, 0.914, 0.7301], ["O", 0.4769, 0.6538, 0.1156], ["O", 0.1292, 0.4405, 0.1002], ["O", 0.8592, 0.3915, 0.112], ["O", 0.0971, 0.0259, 0.0247], ["O", 0.6059, 0.1323, 0.6977], ["O", 0.4697, 0.4827, 0.5074], ["O", 0.9427, 0.632, 0.9853], ["O", 0.2106, 0.1624, 0.8811], ["O", 0.8647, 0.8055, 0.8029], ["O", 0.4677, 0.8536, 0.9554], ["O", 0.1655, 0.9729, 0.3177], ["O", 0.6243, 0.3591, 0.6897], ["P", 0.0927, 0.1149, 0.9204], ["Mg", 0.2471, 0.8636, 0.7018], ["O", 0.8013, 0.2316, 0.7415], ["P", 0.243, 0.4381, 0.1759], ["Mg", 0.1688, 0.1657, 0.3169], ["Mg", 0.1677, 0.7829, 0.292], ["O", 0.1786, 0.5366, 0.5851], ["O", 0.0956, 0.7745, 0.721], ["P", 0.9466, 0.79, 0.3571], ["P", 0.8158, 0.4599, 0.2211], ["O", 0.7304, 0.7412, 0.9657], ["O", 0.2081, 0.9782, 0.5756], ["O", 0.3256, 0.7005, 0.6762], ["O", 0.3512, 0.117, 0.381], ["O", 0.5451, 0.6933, 0.5565], ["O", 0.2479, 0.6338, 0.9367], ["O", 0.6422, 0.4719, 0.024], ["O", 0.8501, 0.7096, 0.3962], ["Mg", 0.0976, 0.5768, 0.9801], ["Mg", 0.6605, 0.2241, 0.309], ["O", 0.8083, 0.155, 0.3588], ["O", 0.8544, 0.9228, 0.1137], ["P", 0.75, 0.8297, 0.8599], ["O", 0.6491, 0.8283, 0.7749], ["Mg", 0.5903, 0.9615, 0.6504], ["O", 0.9408, 0.0195, 0.5917], ["Mg", 0.8853, 0.7389, 0.1045], ["Mg", 0.6642, 0.2858, 0.0529], ["Mg", 0.5624, 0.6996, 0.9806], ["Mg", 0.3737, 0.691, 0.2404], ["O", 0.6403, 0.9523, 0.0922], ["O", 0.5607, 0.6279, 0.3537], ["O", 0.3446, 0.0853, 0.1301], ["O", 0.7837, 0.5115, 0.8168], ["Mg", 0.3764, 0.5131, 0.941], ["P", 0.4132, 0.9449, 0.8622], ["O", 0.5563, 0.2173, 0.1684], ["Mg", 0.8112, 0.0157, 0.4788], ["Mg", 0.0353, 0.4388, 0.6351], ["P", 0.6718, 0.235, 0.7573]]}, "run_times": ["r²SCAN and HSE06 on the channel's crystal in our DFT code (8 atoms): 52 s on 16 vCPUs (AMD EPYC).", "melt, quench and vibrations of the glass with PET-MAD, 6 runs (115 atoms): 2,788 to 2,899 s each on 4 vCPUs (AMD EPYC).", "r²SCAN relaxation of the glass in our DFT code, 6 runs (115 atoms): 151 to 711 s each on 16 vCPUs (AMD EPYC, Intel Xeon).", "levels of the glass in our DFT code, once with HSE06 and twice with dielectric-dependent PBE0, 6 runs (115 atoms): 219 to 520 s each on 16 vCPUs (AMD EPYC, Intel Xeon).", "melt and quench of the insulator on the channel with PET-MAD, 10 runs (284 atoms): 658 to 1,553 s each on 16 vCPUs (AMD EPYC, Intel Xeon).", "r²SCAN relaxation of the stack in our DFT code, 10 runs (284 atoms): 300 to 1,364 s each on 16 vCPUs (AMD EPYC, Intel Xeon)."]}